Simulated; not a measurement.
{"material": "amorphous As₅Te₄₉Se₄₆", "nominal_atomic_percent": {"As": 5.0, "Se": 46.0, "Te": 49.0}, "how_its_cells_were_made": "A learned potential (a NEP) cooled 6 melts of about 99 atoms (starting temperature 1200 K) at 0.7 K/ps, under 0.3 GPa, and another, PET-MAD, annealed them. VASP, in r²SCAN+rVV10 without spin, then relaxed each glass's atoms and volume at 0 K. The melts were cooled under a load, which was chosen to bring six trial glasses near their measured densities. So fast a quench leaves more disorder than a real glass has, and the composition may really crystallise or unmix.", "cell": "Number 5 of 6. One cell's values scatter about the glass's.", "atoms_in_the_cell": {"As": 4, "Se": 46, "Te": 49}, "structure": {"method": "A learned potential's quench, last relaxed in r²SCAN+rVV10 by our DFT code.", "cubic_cell_side_angstrom": 14.8, "positions_angstrom": {"As": [[6.05, 11.82, 8.38], [9.13, 3.74, 13.01], [8.3, 10.1, 10.24], [3.65, 0.45, 11.35]], "Se": [[4.55, 4.04, 10.94], [14.36, 13.98, 3.34], [4.15, 1.05, 13.65], [12.32, 14.48, 11.38], [3.13, 11.96, 13.67], [10.96, 14.27, 3.94], [9.17, 9.13, 8.13], [6.75, 12.46, 3.62], [6.99, 2.69, 13.3], [11.98, 1.28, 6.44], [6.83, 14.23, 0.31], [10.45, 10.49, 4.87], [0.81, 5.28, 2.92], [5.93, 9.91, 9.84], [7.37, 8.23, 0.46], [12.25, 5.65, 12.07], [5.68, 12.57, 1.52], [1.73, 5.6, 8.25], [11.76, 8.06, 4.05], [12.89, 3.17, 9.75], [6.18, 5.2, 5.02], [10.5, 1.78, 12.76], [2.15, 9.98, 8.04], [9.11, 1.81, 1.82], [0.44, 13.1, 9.55], [2.58, 0.48, 8.25], [7.28, 0.25, 7.72], [9.24, 2.84, 5.58], [8.92, 4.57, 10.72], [8.62, 10.11, 1.24], [2.63, 4.72, 4.34], [7.58, 10.85, 6.78], [0.39, 8.15, 12.77], [5.2, 1.94, 10.11], [0.46, 8.33, 5.18], [4.06, 7.53, 2.69], [14.51, 0.71, 0.02], [4.86, 13.24, 11.16], [10.78, 11.01, 12.24], [11.21, 12.66, 7.84], [4.56, 3.3, 1.61], [1.93, 11.09, 2.16], [1.07, 2.61, 0.72], [5.58, 14.48, 6.09], [13.06, 2.09, 2.57], [8.52, 8.38, 11.91]], "Te": [[3.5, 14.41, 2.91], [0.92, 13.81, 6.87], [4.92, 10.12, 14.09], [10.64, 5.53, 7.14], [11.92, 9.09, 13.41], [1.85, 11.1, 10.29], [13.23, 8.95, 8.9], [0.19, 2.82, 11.17], [11.18, 2.93, 0.98], [13.71, 4.57, 13.91], [1.39, 0.68, 4.48], [2.39, 6.74, 13.54], [8.0, 3.61, 3.37], [2.62, 3.09, 13.54], [1.37, 3.87, 6.4], [7.94, 10.09, 3.73], [6.56, 6.86, 2.75], [7.57, 2.74, 7.48], [10.19, 6.73, 0.82], [9.62, 12.9, 5.71], [4.82, 8.09, 6.91], [3.86, 1.68, 6.42], [6.43, 4.47, 0.39], [10.07, 13.34, 1.73], [0.39, 0.29, 12.44], [1.0, 7.82, 2.75], [13.9, 1.4, 8.08], [12.45, 12.76, 0.53], [3.77, 11.74, 7.0], [4.16, 9.35, 4.53], [12.67, 12.07, 10.67], [14.28, 6.66, 10.88], [0.15, 11.56, 3.89], [9.94, 6.13, 3.51], [4.25, 8.27, 12.19], [0.91, 10.97, 14.56], [12.99, 6.52, 1.0], [7.13, 6.3, 11.35], [5.49, 1.53, 3.33], [7.31, 6.89, 6.6], [4.21, 5.54, 8.81], [8.29, 12.86, 13.48], [12.75, 10.87, 6.79], [10.06, 0.69, 10.41], [7.49, 14.01, 11.1], [12.82, 10.12, 1.11], [13.14, 6.75, 5.75], [10.9, 7.31, 9.24], [12.59, 3.21, 4.8]]}}, "density": {"method": "The volume that VASP's r²SCAN+rVV10 gave after the learned potential's quench.", "known_error": "It was about 4% under the measured density in 32 chalcogenide glasses and films.", "g_per_cm3": 5.22}, "thermal_conductivity": {"method": "Calculated by the harmonic theory of Allen and Feldman, in r²SCAN+rVV10 without spin, by our plane-wave PAW DFT code. That relaxed the cell's atoms again at its volume, to 0.003 eV/Å, and found its force constants by perturbation theory, at 300 eV and Γ. They were interpolated to 4×4×4 wavevectors, with the long-ranged forces of the Born charges. A mode's diffusivity sums its couplings to the others by the heat flux, and we gave that sum's delta function a Gaussian's standard deviation of 0.29 meV, which is four spacings of the lower half of the modes. The modes have Bose–Einstein statistics, and the structure is frozen at every temperature. Anharmonicity, the long free paths of sound waves, any electrons' heat and a film's interfaces are left out.", "known_error": "It usually reads low, and it failed its check on changes. For about 35 chalcogenide glasses and films at room temperature, it gave a median of about 0.75 of the measured value, and 0.6 to 1.15 for eight in ten. Most bulk selenides read about 0.7, as did Ge₂Sb₂Te₅, the best-measured film, while one laboratory's films and two Te-rich glasses mostly read high. It followed the changes among bulk Ge–Ga–Se glasses, but among like tellurides it did worse than assuming none. Other temperatures are unchecked, and many such glasses soften or crystallise below 600 K.", "at_300_k_w_per_m_k": 0.151, "along_x_y_and_z_at_300_k_w_per_m_k": [0.154, 0.142, 0.156], "by_temperature_w_per_m_k": {"100 K": 0.142, "150 K": 0.147, "200 K": 0.149, "250 K": 0.15, "300 K": 0.151, "400 K": 0.151, "500 K": 0.151, "600 K": 0.151}}, "dielectric_response": {"method": "Perturbation theory in r²SCAN+rVV10 by our DFT code, on one shifted k-point, with the ions' part from the harmonic modes at Γ. One soft mode can dominate that part in a cell.", "known_error": "These weren't checked against measurements, and defect levels in a quenched cell's gap can inflate them. In 99 chalcogenide cells the electronic constant was a median 6% above that of a method in VASP, and the static one 9%. In this cell, the program warned that the k-points may be too few for this response.", "electronic_dielectric_constant": 14.6, "static_dielectric_constant": 29.0, "mean_born_charges_e": {"As": 1.85, "Se": -0.85, "Te": 0.65}}, "run_times": ["r²SCAN+rVV10 relaxation, perturbation theory with a field and Allen–Feldman sums in our DFT code (99 atoms): 2,370 s on 16 vCPUs (AMD EPYC)."]}